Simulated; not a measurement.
{"formula": "LiBeN", "space_group": "P2_1/c", "property": "refractive index and optical absorption", "method": {"name": "r²SCAN by independent particles, moved to HSE06's gap, without excitons, local fields, phonons or spin–orbit coupling", "program": "dft", "known_error": "In our tests on 54 crystals with direct gaps over 1.2 eV, it missed the refractive index measured below the gap by 3% on average, while Abbe numbers were about a quarter too high, and absorption near the edge was often only half the measured."}, "notes": ["The onsets share the error of HSE06's gap. In our tests on 150 semiconductors to which it gave 1 to 4 eV, HSE06 missed the measured gap by 0.3 eV on average, and was up to about 1 eV too narrow in ionic ones.", "The remaining notes are on the crystal's structure and ground state.", "The gap in r²SCAN is typically 20 to 30% too narrow, by our tests."], "caution": "The crystal's structure or ground state is in some doubt; see the notes after the results.", "values": {"refractive_index_at_long_wavelengths": 1.98, "electronic_permittivity": 3.94, "refractive_index_at_589_nm": 2.03, "refractive_index_at_589_nm_by_polarisation": {"perpendicular to the bc plane": 1.99, "along b": 2.03, "along c": 2.08}, "birefringence_at_long_wavelengths": 0.082, "birefringence_at_589_nm": 0.09, "abbe_number": 29, "onset_of_direct_absorption_at_1_per_μm_eV": 4.69, "onset_above_band_gap_eV": 0.8, "onset_of_direct_absorption_at_10_per_μm_eV": 5.26, "direct_absorption_at_589_nm_per_μm": 0, "efficiency_of_an_ideal_solar_cell_0.5_μm_thick_by_direct_absorption_percent": 0.0}, "structure": {"cell": {"a": 4.518, "b": 4.722, "c": 5.777, "beta": 125.09}, "sites": [["Li", "4e", 0.1763, 0.042, 0.4119], ["Be", "4e", 0.4189, 0.6073, 0.6071], ["N", "4e", 0.3482, 0.6958, 0.3001]], "relaxed_in": "r²SCAN", "starting_structure": "a measured one from the Crystallography Open Database"}, "ground_state": {"method": "r²SCAN", "program": "dft", "energy_above_hull_meV_per_atom": 0, "magnetic_order": "none"}, "notes_on_the_results": {"notes": ["Every transition is moved up by 0.69 eV, which makes the least direct gap 4.17 eV, as in HSE06. The band gap in HSE06 is 3.90 eV, and without phonons nothing is absorbed between the two.", "The transition across r²SCAN's least direct gap, at Γ, is forbidden or nearly so: its Kane energy 2|p|²/m is under 0.01 eV. The first transition at that point whose mean Kane energy is 1 eV or more lies 0.69 eV higher.", "Direct absorption that is under 1 per μm, but can still matter in a thick piece, begins at the least direct gap of 4.17 eV.", "Some polarisation reaches 1 per μm at 4.42 eV, and at 5.17 eV all of them do, a spread of 0.75 eV. The first polarisation lies along c and the last at 16° from a, 68° apart.", "Up to 11 eV, the mean ε₂, smoothed, has a peak of 6.3 at 7.8 eV.", "The remaining notes are on the crystal's structure and ground state.", "Only estimates put some other structures of this formula higher, so one may still be lower. They rest partly on a stored DFT result in the DFT code's r²SCAN+rVV10, shifted by a fit to the scale of the DFT code's r²SCAN, and partly on structures that a learned potential relaxed, and DFT didn't."]}, "run_times": {"this_property": ["HSE06 single point with band energies (12 atoms, 48 k-points, bands at 3 k-points): 6 s on 16 vCPUs (AMD EPYC).", "r²SCAN single point with independent-particle optics, 2 runs (12 atoms, 144 k-points): 6 s (1 k-point for the optics, 17 empty bands) and 98 s (28 empty bands) on 4 vCPUs (AMD EPYC).", "Together these used 8.5 vCPU-minutes."]}}